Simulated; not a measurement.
{"formula": "MgCd7O8", "space_group": "P3m1", "property": "point defect", "of": {"defect": "interstitial H"}, "method": {"name": "DD-RSH-CAM supercell at one k-point, with the atoms held where r²SCAN left them after a search in PBEsol, and corrected for its size", "program": "VASP 6.6.1, with our DFT code for the band gap and the permittivities, and pydefect 0.10.1 for the correction", "known_error": "Hydrogen's levels were 0.13 eV from measured ones on average in eight semiconductors."}, "notes": ["Only its likeliest places were calculated, so a lower one may have been missed. Only the nearest neighbours are listed, so longer bonds may be left out.", "The remaining notes are on the crystal's structure and ground state.", "The gap of an oxide of Zn, Cd, In or tetravalent Sn in r²SCAN is often half the real one."], "caution": "Some of these results are doubtful; see the notes after them.", "structure": {"cell": {"a": 7.184, "c": 5.597}, "sites": [["Mg", "1a", 0, 0, 0], ["Cd", "1b", "1/3", "2/3", 0.4919], ["Cd", "3d", 0.5026, 0.4974, 0.9916], ["Cd", "3d", 0.8376, 0.1624, 0.498], ["O", "1a", 0, 0, 0.3512], ["O", "1b", "1/3", "2/3", 0.8873], ["O", "3d", 0.5019, 0.4981, 0.3877], ["O", "3d", 0.8464, 0.1536, 0.8947]], "relaxed_in": "r²SCAN", "starting_structure": "a calculated one, made by putting other elements into a structure from the Materials Project or the Crystallography Open Database and relaxing it with the learned potential PET-OMat"}, "values": {"host_band_gap_eV": 2.21, "stable_charges": [1, 0], "transition_levels": [{"charges": "+1/0", "above_valence_band_eV": 2.19, "below_conduction_band_eV": 0.02, "kind": "shallow donor"}]}, "ground_state": {"method": "r²SCAN", "program": "our DFT code", "energy_above_hull_meV_per_atom": 89, "magnetic_order": "none"}, "notes_on_the_results": {"notes": ["Those differ slightly, which adds to the error of any difference between the runs, and can by itself fail a check.", "Charges from +1 to −1 were calculated, in a supercell of 96 atoms whose images lie 11.2 Å apart. There, at one mean-value k-point, away from Γ, VASP relaxed eleven defect structures with PBEsol, and then, with r²SCAN, the best at each charge that the defect held. A relaxation stops, often at its first step in the second functional, once it is predicted to gain under 4 meV more in the first or 8 meV in the second, and that gain is counted. One that runs out of steps may have up to 50 meV left. The size correction (after Kumagai and Oba) uses a static permittivity of 9.7 to 11.0 by axis, from our DFT code's perturbation theory with r²SCAN. That functional gives this crystal a direct gap of only 0.51 eV, so the permittivity is a rough one, from a coarse k-mesh that avoids the points of high symmetry.", "VASP then ran DD-RSH-CAM on two of the defect's structures and on the perfect cell, with the atoms held. Those are the states that were stable in r²SCAN or might become so, and the hybrid hasn't tested any other charge. The valence-band top is the perfect cell's highest level, moved by r²SCAN's step from its k-point to the true top, and the gap of 2.2 eV is DD-RSH-CAM's by our DFT code. DD-RSH-CAM's share of exact exchange falls from 100% at short range to 18% at long range, which is the inverse of the crystal's electronic permittivity, and is half way between at 0.4 Å.", "As the Fermi level rises through the gap, the defect's charge goes from +1 to 0. (+1/0) is shallow: no deeper state of its electron was found, and a hydrogen-like model with a calculated band mass of 0.15 free-electron masses binds it by roughly 0.02 eV. No negative state was found to be stable in the gap.", "Counting from the valence-band top, the study from r²SCAN's energies, in HSE06's gap of 1.5 eV, has (+1/0) shallow, about 0.02 eV from the conduction-band bottom by a hydrogen-like model.", "At a charge of +1, it has 1 O at 0.99 Å.", "In DD-RSH-CAM some of the charge is in a band at a charge of 0, so that state is left out.", "These further numbers aren't settled. A state at a charge of 0 isn't counted, since some of the charge is in a band. If it is counted, then by DD-RSH-CAM's own states, at +1 and 0, (+1/0) lies 0.20 eV inside the conduction band. The energy of so spread an electron depends on the cell. At its one k-point, the perfect crystal's lowest empty level lies 0.69 eV above the conduction-band bottom, and the electron gains up to 0.28 eV by exchange with itself.", "A shallow level's depth isn't the hybrid's own, since the model takes its mass and permittivity from the study in r²SCAN. In our tests on nine oxides of Zn, Cd or main-group metals, DD-RSH-CAM's gap was always wider than the measured one, by 0.7 eV on average. So this gap may be too wide, and levels may lie nearer one edge or both than is given."]}, "run_times": {"this_property": ["Our DFT code, r²SCAN DFPT permittivity and Born charges with their ground state (16 atoms, 189 k-points, further k-points of its own for the field's response): 2.4 min on 16 vCPUs (AMD EPYC).", "Our DFT code, RPA@r²SCAN dielectric matrix at one q-point with its ground state (16 atoms, 9 k-points, 1,043 empty bands, 150 eV screening cutoff): 97 s on 16 vCPUs (Intel Xeon).", "Our DFT code, DD-RSH-CAM single point (16 atoms, 80 k-points): 56 s on 16 vCPUs (AMD EPYC).", "Our DFT code, r²SCAN single point (16 atoms, 48 k-points): 10 s on 4 vCPUs (Intel Xeon).", "Our DFT code, HSE06 single point (16 atoms, 80 k-points): 66 s on 16 vCPUs (AMD EPYC).", "Our DFT code, r²SCAN single point with band energies (16 atoms, 96 k-points, bands at 4 k-points): 20 s on 4 vCPUs (AMD EPYC).", "Our DFT code, r²SCAN DFPT permittivity and Born charges with their ground state (16 atoms, 36 k-points): 3.5 min on 16 vCPUs (AMD EPYC).", "Our DFT code, r²SCAN DFPT Γ-point phonons with their ground state (16 atoms, 36 k-points): 27 min on 16 vCPUs (AMD EPYC).", "pydefect, finite-size charge corrections, 12 runs: 2 to 3 s each on 4 vCPUs, summing to 35 s.", "Its runs, timed or not, include those on the perfect crystal, and the semilocal search for the defect's structures."]}}